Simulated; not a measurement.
{"formula": "NbPdSe5", "space_group": "Cmcm", "property": "electric field gradients and quadrupole couplings", "method": {"name": "r²SCAN+rVV10", "program": "dft", "known_error": "In our tests on 74 crystals, 83 quadrupole couplings of various elements lay typically 10% from the measured ones, and within 25% four times in five, though small ones can be far off."}, "notes": ["The gradients are for atoms at rest. Vzz is the tensor's principal value of largest size. A coupling is the size of eQVzz/h, for the isotope's tabulated quadrupole moment Q (Stone, IAEA, INDC(NDS)-0833, 2021). A site's number counts its element's sites in the structure's order."], "caution": "Some of these results are doubtful; see the notes after them.", "structure": {"cell": {"a": 3.486, "b": 12.677, "c": 14.263}, "sites": [["Pd", "4a", 0, 0, 0], ["Nb", "4c", 0, 0.4951, 0.25], ["Se", "4c", 0, 0.8402, 0.25], ["Se", "8f", 0, 0.1038, 0.1489], ["Se", "8f", 0, 0.391, 0.0826]], "relaxed_in": "r²SCAN+rVV10", "starting_structure": "a guess, made by putting other elements into a known structure and scaling its cell"}, "values": {"sites": {"Pd": {"Vzz_1e21_V_per_m2": null}, "Nb": {"Vzz_1e21_V_per_m2": -3.49, "asymmetry": 0.39, "Vzz_axis": "along c", "isotope": "93Nb", "quadrupole_coupling_size_MHz": 27.0, "highest_NQR_line_MHz": 4.45}, "Se1": {"Vzz_1e21_V_per_m2": -15.0, "asymmetry": 0.82}, "Se2": {"Vzz_1e21_V_per_m2": 15.8, "asymmetry": 0.02}, "Se3": {"Vzz_1e21_V_per_m2": -20.1, "asymmetry": 0.2}}}, "ground_state": {"method": "r²SCAN+rVV10", "program": "dft", "energy_above_hull_meV_per_atom": 15, "magnetic_order": "none"}, "notes_on_the_results": {"notes": ["In 10²¹ V/m², Vzz comes out as −1.58 (asymmetry 0.02) at Pd. That isn't given as a value, since it's what is left of large parts that cancel, on which our codes have disagreed.", "By Löwdin's projections, Nb's d orbitals hold 3.99 electrons, and dxy + dx²−y² − (dxz + dyz)/2 − dz² is −0.15, with z along the axis of Vzz. These counts move charge from anions to cations, so they compare only between sites with like neighbours, and to about 0.03 electron. A positive imbalance makes Vzz more positive, but uneven p orbitals, which aren't counted, often outweigh it.", "At Se1, Se2 and Se3, a coarser mesh of k-points may change the gradient by up to a quarter, or by 0.04 × 10²¹ V/m² where it is small.", "Where the asymmetry is near 1, Vzz's sign and axis say little."]}, "run_times": {"this_property": ["r²SCAN+rVV10 single point with electric field gradients, 2 runs (14 atoms): 18 s (324 k-points) and 25 s (648 k-points) on 16 vCPUs (AMD EPYC).", "r²SCAN+rVV10 single point (14 atoms, 324 k-points): 24 s on 16 vCPUs (AMD EPYC).", "Together these used 18 vCPU-minutes."]}}